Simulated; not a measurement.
{"formula": "Zn2SnSiN4", "space_group": "I-4", "property": "second-order optical susceptibility", "method": {"name": "r²SCAN perturbation theory to third order, for the electrons at low frequency with the ions held", "program": "The DFT code, with our own scripts for the figures over directions", "known_error": "In our tests on 17 crystals with gaps over 1.5 eV in r²SCAN, a main entry was typically 15% from the one measured with infrared light and at worst 3 times it, in NaNO₂, and small entries were far rougher."}, "notes": ["The response has local fields but no excitons, and keeps r²SCAN's own gap, which is about 1.9 eV on its k-mesh, though a mesh can miss the band edges.", "d is half of χ⁽²⁾, in Voigt's notation with x, y and z along a, b and c. Symmetry, and Kleinman's at low frequency, gives the entries that aren't listed, and all change sign in the inverted crystal.", "A powder's d is Kurtz and Perry's root mean square over orientations, which ignores phase matching. The largest d is a size, without its sign.", "Miller's ratio is the powder's d over the cube of the mean linear susceptibility.", "The values leave out spin–orbit coupling.", "The remaining notes are on the crystal's structure and ground state.", "The gap in r²SCAN is typically 20 to 30% too narrow, by our tests."], "structure": {"cell": {"a": 4.589, "c": 8.936}, "sites": [["Zn", "2a", 0, 0, 0], ["Zn", "2c", 0, 0.5, 0.25], ["Sn", "2b", 0, 0, 0.5], ["Si", "2d", 0, 0.5, 0.75], ["N", "8g", 0.2197, 0.2762, 0.8626]], "relaxed_in": "r²SCAN", "starting_structure": "a calculated one from the Open Quantum Materials Database"}, "values": {"powder_d_pm_per_V": 4.97, "largest_d_with_pump_and_harmonic_polarised_alike_pm_per_V": 6.79, "light_polarised_for_that_d": "at θ = 55° from z and φ = 17° from x", "d_pm_per_V": {"d31": -4.92, "d14": -3.22}, "refractive_indices_for_light_polarised": {"across c": 2.383, "along c": 2.39}, "miller_ratio_pm_per_V": 0.048}, "ground_state": {"method": "r²SCAN", "program": "dft", "energy_above_hull_meV_per_atom": 26, "magnetic_order": "none"}, "run_times": {"this_property": ["r²SCAN DFPT Raman tensors and χ⁽²⁾ with their ground state (8 atoms, 5×5×5 k-mesh, 8×8×8 k-mesh for the density and further k-points of its own for the field's response): 66 s on 16 vCPUs (AMD EPYC)."]}}